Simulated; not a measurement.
{"formula": "MgFe2SbO6", "space_group": "P1", "property": "a calculation that gave no result", "of": {"calculation": "the spins' linear response", "settings": {"transition": "Curie", "functional": "r2SCAN"}}, "method": {"name": "the spins' linear response, for the crystal as relaxed in r²SCAN+U (U = 2.5 eV on Fe)", "program": "dft"}, "notes": ["The remaining notes are on the crystal's structure and ground state.", "In our tests on oxides, the gap in r²SCAN with a U missed measured ones by 0.5 eV on average, and was about as often too wide as too narrow.", "r²SCAN+U can choose the wrong magnetic order, or give one to a crystal that really has none.", "With a U, an order of the d orbitals can distort a crystal far more than it really does."], "caution": "The crystal's structure or ground state is in some doubt; see the notes after the results.", "structure": {"cell": {"a": 5.172, "b": 5.215, "c": 5.487, "alpha": 61.87, "beta": 62.41, "gamma": 60.36}, "sites": [["Mg", "1a", 0, 0, 0], ["Fe", "1a", 0.2135, 0.2055, 0.3613], ["Fe", "1a", 0.7096, 0.7097, 0.8688], ["Sb", "1a", 0.5047, 0.5047, 0.4846], ["O", "1a", 0.1153, 0.7743, 0.6918], ["O", "1a", 0.3134, 0.6106, 0.1888], ["O", "1a", 0.4134, 0.1139, 0.6874], ["O", "1a", 0.6157, 0.8828, 0.1936], ["O", "1a", 0.7769, 0.415, 0.696], ["O", "1a", 0.8898, 0.305, 0.1978]], "relaxed_in": "r²SCAN+U (U = 2.5 eV on Fe)", "starting_structure": "a calculated one from the Alexandria database"}, "ground_state": {"method": "r²SCAN+U", "program": "dft", "energy_above_hull_meV_per_atom": 43, "magnetic_order": "ferrimagnetic"}, "notes_on_the_results": {"notes": ["The calculation in r²SCAN gave no ordering temperature. The response leaves out the U with which the crystal was relaxed. In this calculation its electrons settled in a metallic state, which is probably not their lowest, so there are no values.", "The remaining notes are on the crystal's structure and ground state.", "The crystal's structure is within 0.1 Å of space group R3.", "The crystal's relaxation began in space group R3 with 10 atoms in the primitive cell, and didn't keep that symmetry."]}, "run_times": {"this_calculation": ["r²SCAN single point (10 atoms, 150 k-points, spin-polarised, light settings): 23 s on 16 vCPUs (AMD EPYC)."]}}